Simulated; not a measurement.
{"formula": "BaSnS2", "space_group": "P2_1/c", "property": "an insulator's quasiparticle gap, as photoemission measures it", "method": {"name": "G₀W₀, starting from the crystal as relaxed in r²SCAN+rVV10", "program": "dft", "settings": {"start": "PBE"}, "as_run": ["G₀W₀ from PBE, by the DFT code, on the structure that r²SCAN+rVV10 relaxed in the DFT code, with the screening's full dependence on frequency and without spin–orbit coupling or phonons."], "by_quantity": ["band gap, least direct gap: G₀W₀ from PBE"], "in_general": "One step of many-body perturbation theory corrects a starting functional's band edges for screened exchange and correlation. Excitons, phonons and spin–orbit coupling, which usually lower absorption edges, are left out. Started from r²SCAN it averaged 0.1 eV above 24 simple solids' measured gaps, and started from HSE06 0.3, scattering by 0.2. From r²SCAN, shallow filled d levels left gaps too narrow, by 1.4 eV in CuCl and 0.5 in ZnO, probably partly because our basis is incomplete. The DFT code calculates the quasiparticle levels. Our own scripts extrapolate them in plane waves and k-points, interpolate the corrections onto the crystal's denser bands, and for heavy atoms may estimate spin–orbit coupling from its effect in r²SCAN.", "caveats": ["One step of GW depends on its start. From PBE it usually leaves gaps too narrow, most with shallow filled d levels, or where it more than doubles PBE's gap."]}, "notes": ["G₀W₀ from PBE, by the DFT code, on the structure that r²SCAN+rVV10 relaxed in the DFT code, with the screening's full dependence on frequency and without spin–orbit coupling or phonons."], "caution": "Some of these results are doubtful; see the notes after them.", "values": {"band_gap_by_G₀W₀_from_PBE_in_eV": 2.62, "least_direct_gap_by_G₀W₀_from_PBE_in_eV": 2.76, "excess_of_the_least_direct_gap_over_the_band_gap_by_G₀W₀_from_PBE_in_eV": 0.14}, "structure": {"cell": {"a": 6.102, "b": 12.155, "c": 6.262, "beta": 97.26}, "sites": [["Ba", "4e", 0.063, 0.1188, 0.2594], ["Sn", "4e", 0.4527, 0.6317, 0.6979], ["S", "4e", 0.1311, 0.125, 0.7669], ["S", "4e", 0.4221, 0.6605, 0.1061]], "relaxed_in": "r²SCAN+rVV10", "starting_structure": "a measured one from the Crystallography Open Database"}, "notes_on_the_results": {"notes": ["Band gap by G₀W₀: 2.62 eV, indirect, from a point near k = (0.46, 0, −0.36) to the zone-boundary point k = (0.5, 0, 0). The least direct gap is 2.76 eV, at the zone-boundary point k = (0.5, 0, 0). Here k is in the reciprocal axes of the conventional cell.", "In PBE, G₀W₀'s two edge states lie 1.79 eV apart. With bare exact exchange in place of PBE's exchange and correlation they would lie 6.9 eV apart, so screening takes back 4.3 eV. The quasiparticles' weights Z are 0.76 at the top and 0.78 at the bottom.", "Convergence: 16 k-points, with the screening and the empty bands cut off at 100 eV, give an unconverged 2.50 eV. Extrapolating the mesh, from 8 and 16 points, changes that by −0.01 eV. Extrapolating the basis, by runs with harder PAW files and cutoffs of up to 260 eV on a coarser mesh, and by a remainder that is fitted to higher cutoffs in small cells, changes it by +0.13 eV. An edge lies between the mesh's points, where the correction is interpolated. The numerical error is about ±0.06 eV, mostly from the basis.", "Spin–orbit coupling changes r²SCAN's gap by under 0.02 eV."], "on_the_method": {"caveats": ["An edge lies between the mesh's points, where the correction is interpolated. The numerical error is about ±0.06 eV, mostly from the basis."], "uncertainty_of_the_calculation": {"band gap": "0.06 eV"}}}, "run_times": {"this_calculation": ["G₀W₀@PBE quasiparticle energies with their ground state, 3 runs (16 atoms): from 3.4 min (8 k-points, 1,118 bands, 100 eV screening cutoff) to 11 min (16 k-points, 1,118 bands, 100 eV screening cutoff) on 16 vCPUs, summing to 22 min.", "G₀W₀@PBE quasiparticle energies with their ground state, 2 runs (16 atoms, 2 k-points): 89 s (1,118 bands, 100 eV screening cutoff) and 3.1 min (1,214 bands, 105 eV screening cutoff) on 4 vCPUs (AMD EPYC).", "G₀W₀@PBE quasiparticle energies with their ground state (16 atoms, 2 k-points, 4,474 bands, 260 eV screening cutoff): 9.3 min on 60 vCPUs (AMD EPYC).", "r²SCAN+rVV10 single point with band energies (16 atoms, 20 k-points, bands at 6 k-points): 9 s on 4 vCPUs (AMD EPYC).", "r²SCAN single point (16 atoms, 20 k-points): 9 s on 4 vCPUs (AMD EPYC).", "r²SCAN single point (16 atoms, 84 k-points): 9 s on 16 vCPUs (AMD EPYC).", "r²SCAN single point with band energies, 3 runs (16 atoms, 20 k-points): from 9 s (bands at 33 k-points) to 11 s (bands at 64 k-points) on 16 vCPUs (AMD EPYC), summing to 30 s.", "r²SCAN single point with band energies, 2 runs (16 atoms, 20 k-points): 8 s (bands at 2 k-points) and 15 s (bands at 11 k-points) on 4 vCPUs (AMD EPYC).", "r²SCAN+SOC single point with band energies (16 atoms, 20 k-points, with a search for the band edges over many further k-points): 20 s on 16 vCPUs (AMD EPYC).", "Together these used 16 vCPU-hours."]}}